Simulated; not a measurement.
{"formula": "ScAg2Al", "space_group": "P6_3/mmc", "property": "orbital make-up of the electronic states", "method": {"name": "r²SCAN, with Löwdin's projections of the states", "program": "our DFT code", "known_error": "In our tests on 61 crystals, our DFT code and VASP agreed within 0.05 eV on a centre and 1 point on a share nine times in ten, but another choice of orbitals often changes a share by 10 to 60% of itself, and typically moves a centre by 0.1 eV, or by 0.3 for an early metal's d and 0.7 for a metal's p."}, "notes": ["Our DFT code projects the states on free atoms' orbitals, made orthogonal by Löwdin's method, and our own script averages over energy, so counts and shares are approximate.", "A shell's centre is the mean energy of the middle 80% of its filled states, over all its element's atoms, and its marks are the means around their 10% and 90% points. Its count includes its share of the bonds, so a formally empty shell has one too.", "Energies are from the Fermi level, and states are counted down to −12 eV, or −17 for Sc 3d and Al 3p. A shell may have gaps between its marks, so its centre is a mean and needn't be a level. Weight in a distant band can pull a mark far out, and the centre too.", "Densities of states are of both spins, and are converged to about 5%, except beside narrow peaks and in dips. Those at the Fermi level are averaged over about 0.1 eV, so beside a steep edge they take in its tail.", "The rest of the states lies in shells that aren't named, such as most elements' outer s, or in no orbital, as between the atoms. Most metals' empty p shells aren't projected on, so their neighbours' counts and shares take in part of that weight.", "The d shell of Sc is wide enough to take in part of the neighbours' states, so its weight in the filled states and at the Fermi level can be too high."], "values": {"filled_shells": {"Sc 3d": {"electrons_per_atom": 1.8, "centre_eV": -1.93, "lower_mark_eV": -6.1, "upper_mark_eV": -0.2}, "Ag 4d": {"electrons_per_atom": 9.7, "centre_eV": -5.65, "lower_mark_eV": -6.5, "upper_mark_eV": -4.5}, "Al 3p": {"electrons_per_atom": 2.7, "centre_eV": -2.77, "lower_mark_eV": -6.4, "upper_mark_eV": -0.5}}, "states_at_the_fermi_level_per_eV_per_atom": 0.55, "mean_states_per_eV_per_atom_in_ranges_from_the_fermi_level": {"−1.5 to 0 eV": 0.48, "−0.3 to 0 eV": 0.43, "0 to 0.3 eV": 0.56, "0 to 1.5 eV": 0.45}, "shares_at_the_fermi_level_percent": {"Sc 3d": 54, "Al 3p": 25, "Ag 4d": 7, "the rest": 14}, "states_at_the_fermi_level_per_eV_per_atom_of_its_element": {"Sc 3d": 1.2, "Ag 4d": 0.08, "Al 3p": 0.55}}, "structure": {"cell": {"a": 4.465, "c": 8.6}, "sites": [["Sc", "2c", "1/3", "2/3", 0.25], ["Ag", "4f", "1/3", "2/3", 0.5858], ["Al", "2a", 0, 0, 0]], "relaxed_in": "r²SCAN", "starting_structure": "a calculated one from the Open Quantum Materials Database"}, "ground_state": {"method": "r²SCAN", "program": "our DFT code", "energy_above_hull_meV_per_atom": 58, "magnetic_order": "none"}, "notes_on_the_results": {"notes": ["Within 1.5 eV of the Fermi level the density of states, per eV and atom and averaged over about 0.1 eV, is highest (1.11) at the upper end of that range. Within 1.5 eV of the Fermi level it is lowest (0.25) at +0.90 eV.", "The remaining notes are on the crystal's structure and ground state.", "The crystal lies 58 meV per atom above another structure of this formula, a measured one (COD 1509642) in space group Fm-3m."]}, "run_times": {"this_property": ["Our DFT code, r²SCAN single point with density of states (8 atoms, 324 k-points, 2,312-point k-mesh for the density of states): 30 s on 4 vCPUs (Intel Xeon)."]}}